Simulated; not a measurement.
{"formula": "La3Rh8Bi", "space_group": "R3m", "property": "optical response and colour of a metal", "method": {"name": "r²SCAN", "program": "dft", "known_error": "In our tests on 21 metals, its reflectance near 633 nm missed the measured one by 4 percentage points in the median, but by 19 to 28 in copper, TiN and AuAl₂, and in an earlier test by 38 in VN."}, "notes": ["The spectrum is that of independent particles, without local fields or spin–orbit coupling. The free electrons' damping isn't calculated, but taken as 0.1 eV. The transitions between bands are smeared by 0.1 eV, and their lifetimes, which would smooth peaks and dips, are left out.", "A reflectance is a flat surface's at normal incidence, and the colour is that of its mirror reflection in daylight. They and ε are means over polarisations. The film is free-standing and has that mean ε, and the sunlight is AM1.5G. The sphere is far smaller than the wavelength, and a value for a range is a mean over photon energy.", "r²SCAN misplaces the f levels of La, so the transitions from or to them are unreliable.", "The lowest plasmon is taken as the first energy at which ε₁ rises through zero with an ε₂ under 2, or under 5 if that zero is sharp. The strongest peak of energy loss can lie far higher. Over 8 eV ε₁ often grazes zero, so the plasmon can be many eV wide, and another zero could have counted. Its energy hasn't been tested against measurement."], "structure": {"cell": {"a": 5.405, "c": 26.404}, "sites": [["La", "3a", 0, 0, 0], ["La", "3a", 0, 0, 0.1262], ["La", "3a", 0, 0, 0.5058], ["Rh", "3a", 0, 0, 0.3133], ["Rh", "3a", 0, 0, 0.8139], ["Rh", "9b", 0.1671, 0.8329, 0.3965], ["Rh", "9b", 0.167, 0.833, 0.8982], ["Bi", "3a", 0, 0, 0.6305]], "relaxed_in": "r²SCAN", "starting_structure": "a calculated one from the Alexandria database"}, "values": {"unscreened_plasma_energy_of_free_electrons_eV": 2.87, "least_unscreened_plasma_energy_over_polarisations_eV": 2.72, "polarisation_of_plasmon_and_onset": "none, as they are those of the mean ε", "lowest_plasmon_eV": 10.53, "interband_onset_eV": null, "reflectance_percent": {"450 nm": 54, "550 nm": 56, "633 nm": 61, "650 nm": 62}, "permittivity_at_633_nm": {"ε1": -5.1, "ε2": 24}, "interband_ε2": {"0.5 eV": 89, "0.75 eV": 74, "1 eV": 57, "1.25 eV": 50, "1.5 eV": 42, "2 eV": 23, "3 eV": 18, "5 eV": 9.8}, "plasmonic_quality_−ε1/ε2_at_633_nm": 0.21, "colour_CIELAB": {"L*": 80, "a*": 2, "b*": 2, "C*": 3}, "sunlight_absorbed_by_an_opaque_piece_percent": 37, "daylight_through_a_10_nm_film_percent": 20, "width_of_hyperbolic_range_eV": 0.0, "absorption_of_a_small_sphere_in_water_um2_per_um3": {"400 to 700 nm": 13, "700 to 1350 nm": 3.3}, "mean_interband_ε2_from_800_to_2500_nm": 60}, "ground_state": {"method": "r²SCAN", "program": "dft", "energy_above_hull_meV_per_atom": 51, "magnetic_order": "none"}, "notes_on_the_results": {"notes": ["The free electrons' plasma energy is 2.87 eV (2.9 across c and 2.7 along c). The mean ε₁ first rises through zero at 0.45 eV, but with an ε₂ of 105 that is too damped to count as a plasmon. The lowest zero that is sharp, or has little loss, is the plasmon at 10.53 eV.", "The mean ε₂ of the transitions between bands is already over 1 at 0.3 eV, the lowest energy that is looked at, so no onset is given. A clear window, in which it stays under 1 just above the plasmon, is looked for only where the plasmon lies under 5 eV.", "The absorption of a small sphere of it in water has no strong, clear peak between 0.5 and 5 eV, but rises to 53 μm² per μm³ by 5 eV. The sphere's plasmon needs ε₁ near −3.5 and a small ε₂.", "From 0.80 eV to 1.31 eV, ε₁ is negative for one polarisation and positive for another, and that is the widest of several such stretches. But to count as hyperbolic it has to be larger in size than ε₂ in both, and no such range is 0.05 eV wide. Within that stretch it comes nearest at 1.27 eV, where ε is −1.9 + 47i across c and 3.0 + 57i along c."]}, "run_times": {"this_property": ["r²SCAN single point with independent-particle optics (12 atoms, 256 k-points, 234 bands, k·p interpolation between the k-points): 4.2 min on 4 vCPUs (AMD EPYC)."]}}